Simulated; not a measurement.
{"formula": "Li2MnWO6", "space_group": "R3", "property": "refractive index and optical absorption", "method": {"name": "r²SCAN+U by independent particles, moved to HSE06's gap, without excitons, local fields, phonons or spin–orbit coupling", "program": "dft", "known_error": "We have no test on magnets, and in our tests on 54 other crystals with direct gaps over 1.2 eV, it missed the refractive index measured below the gap by 3% on average."}, "notes": ["In a magnet one shift for all transitions is crude, and those within an ion's own shell, which colour many such crystals, are missing. If p, d or f levels of W form a band edge, spin–orbit coupling mixes them, which can brighten a weak or forbidden transition, though not one that parity forbids, and can shrink the spread between polarisations.", "The onsets share the error of HSE06's gap. In our tests on 44 magnetic insulators of 3d metals, HSE06 missed the measured gap, mostly an edge of absorption, by 0.7 eV on average, and was usually too wide.", "The remaining notes are on the crystal's structure and ground state.", "In our tests on oxides, the gap in r²SCAN with a U missed measured ones by 0.5 eV on average, and was about as often too wide as too narrow.", "r²SCAN+U can choose the wrong magnetic order, or give one to a crystal that really has none."], "caution": "Some of these results are doubtful; see the notes after them.", "structure": {"cell": {"a": 4.985, "c": 13.169}, "sites": [["Li", "3a", 0, 0, 0], ["Li", "3a", 0, 0, 0.5062], ["Mn", "3a", 0, 0, 0.2193], ["W", "3a", 0, 0, 0.7198], ["O", "9b", 0.0511, 0.337, 0.2941], ["O", "9b", 0.0514, 0.7108, 0.7948]], "relaxed_in": "r²SCAN+U (U = 1.7 eV on Mn and 3 eV on W)", "starting_structure": "a calculated one from the Materials Project"}, "values": {"refractive_index_at_long_wavelengths": 2.5, "electronic_permittivity": 6.25, "refractive_index_at_589_nm": 2.7, "refractive_index_at_589_nm_by_polarisation": {"across c": 2.67, "along c": 2.76}, "birefringence_at_long_wavelengths": 0.067, "birefringence_at_589_nm": 0.1, "abbe_number": 8.3, "onset_of_direct_absorption_at_1_per_μm_eV": 2.81, "onset_above_band_gap_eV": 0.1, "onset_of_direct_absorption_at_10_per_μm_eV": 3.14, "direct_absorption_at_589_nm_per_μm": 0, "efficiency_of_an_ideal_solar_cell_0.5_μm_thick_by_direct_absorption_percent": 6.5}, "ground_state": {"method": "r²SCAN+U", "program": "dft", "energy_above_hull_meV_per_atom": 55, "magnetic_order": "antiferromagnetic"}, "notes_on_the_results": {"notes": ["Every transition is moved up by 0.92 eV, which makes the least direct gap 2.81 eV, as in HSE06. The band gap in HSE06 is 2.71 eV, and without phonons nothing is absorbed between the two.", "The transition across r²SCAN+U's least direct gap is weak: its Kane energy 2|p|²/m is 0.36 eV, as a mean over polarisations (0.54 across c and 0.01 along c). The first transition at that point whose mean Kane energy is 1 eV or more lies 0.38 eV higher.", "Some polarisation reaches 1 per μm at 2.81 eV, and at 2.96 eV all of them do, a spread of 0.15 eV.", "Up to 10 eV, the mean ε₂, smoothed by 0.1 eV, has a peak of 8.4 at 5.6 eV.", "Sunlight (AM1.5G) offers 3.9 mA/cm² above the band gap of 2.71 eV, of which a film 500 nm thick on a mirror, with no reflection at its front, absorbs 2.9 by direct transitions. With only the radiative loss of a perfect absorber with that gap, a film's efficiency would be 6.5%.", "The order of its spins splits polarisations that the given structure makes alike, so the spread of the onsets is unsure, and the birefringence may owe something to that order."]}, "run_times": {"this_property": ["HSE06 single point with band energies (20 atoms, 48 k-points, bands at 10 k-points, spin-polarised): 74 s on 16 vCPUs (Intel Xeon).", "r²SCAN+U single point with independent-particle optics (20 atoms, 216 k-points, 139 bands, k·p interpolation between the k-points, spin-polarised): 2.4 min on 16 vCPUs (AMD EPYC).", "r²SCAN+U single point with independent-particle optics (20 atoms, 216 k-points, 1 k-point for the optics, 47 empty bands, spin-polarised): 39 s on 16 vCPUs (AMD EPYC).", "Together these used 68 vCPU-minutes."]}}